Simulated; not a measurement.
{"formula": "La2SiO5", "space_group": "C2/c", "property": "point defect", "of": {"defect": "N on O's site", "site": ["O", "8f", 0.118, 0.2203, 0.3124]}, "method": {"name": "r²SCAN supercell at one k-point, searched from several starting structures in PBEsol, relaxed in VASP, given its energies by single points in our DFT code, corrected for its size, and set against HSE06's band edges", "program": "VASP 6.6.1 for the supercells' structures, with our DFT code for their energies, our DFT code for the band edges and the permittivity, and pydefect 0.10.1 for the correction", "known_error": "Twenty-four acceptors' levels were 0.26 eV from measured ones on average, and mostly too deep; formation energies were 0.5 eV off for Schottky and Frenkel pairs, nearly all in halides, and a like calculation of neutral oxygen vacancies was 0.8 eV off. All those tests but the oxygen vacancies' had VASP's energies for the supercells, and not our DFT code's. The cells weren't relaxed again in our DFT code, which would usually change the energies only slightly. A capture's relaxation and emission peak are more sensitive to that."}, "notes": ["Each charge's spin was chosen at a k-point that splits degenerate levels, and in PBEsol unless another came close there, so a higher one may be the true one. Only the nearest neighbours are listed, so longer bonds may be left out. HSE06 often makes so wide a gap too narrow, by a few tenths of an eV or, in the widest, by over 2 eV, so levels may lie further from one edge or both than is given, and one just inside the true gap may be missed. The edges' error also passes into the formation energies of charged states, and of those with a shallow or localised carrier.", "The remaining notes are on the crystal's structure and ground state.", "The gap in r²SCAN is typically 20 to 30% too narrow, by our tests."], "caution": "Some of these results are doubtful; see the notes after them.", "structure": {"cell": {"a": 14.846, "b": 7.052, "c": 11.072, "beta": 121.6}, "sites": [["La", "8f", 0.0369, 0.2495, 0.4628], ["La", "8f", 0.1461, 0.1235, 0.8313], ["Si", "8f", 0.1787, 0.4153, 0.3126], ["O", "8f", 0.0167, 0.0891, 0.8947], ["O", "8f", 0.0964, 0.5143, 0.1589], ["O", "8f", 0.118, 0.2203, 0.3124], ["O", "8f", 0.1913, 0.4448, 0.9386], ["O", "8f", 0.2067, 0.13, 0.6649]], "relaxed_in": "r²SCAN", "starting_structure": "a calculated one from the Alexandria database"}, "values": {"host_band_gap_eV": 6.28, "stable_charges": [1, 0, -1], "transition_levels": [{"charges": "+1/0", "above_valence_band_eV": null, "below_conduction_band_eV": null}, {"charges": "0/-1", "above_valence_band_eV": 2.2, "below_conduction_band_eV": 4.08}], "formation_energy_with_fermi_level_at_valence_band_top_eV": {"+1": null, "0": 2.35, "-1": 4.55}, "formation_energy_with_fermi_level_in_mid_gap_eV": 1.41, "growth_for_these_energies": {"favours_the_defect": "most", "chemical_potentials_from_elements_at_0_K_eV": {"N": -1.03, "O": -4.17}, "in_equilibrium_with": ["N₂ gas at 1000 K and 1 bar", "solid La₄SiO₈ (structure by analogy)", "solid LaSi₃N₅ from the Materials Project"]}, "unpaired_electrons": {"+1": null, "0": 1, "-1": 0}, "capture_of_a_carrier": {"charge_before": 0, "captures": "electron", "zero_phonon_line_eV": 4.08, "relaxation_energy_eV": 1.18, "mean_phonon_energy_meV": 61, "huang_rhys_factor": 19.4, "classical_barrier_to_nonradiative_capture_eV": 1.79, "emission_peak_if_radiative_eV": 2.9, "emission_width_at_300_K_eV": 0.69}}, "ground_state": {"method": "r²SCAN", "program": "our DFT code", "energy_above_hull_meV_per_atom": 23, "magnetic_order": "none"}, "notes_on_the_results": {"notes": ["Charges from +1 to −1 were calculated, in a supercell of 96 atoms whose images lie 11.1 Å apart. There, at one mean-value k-point, away from Γ, VASP relaxed 13 defect structures with PBEsol, and then, with r²SCAN, the best at each charge that the defect held. A relaxation stops, often at its first step in the second functional, once it is predicted to gain under 4 meV more in the first or 8 meV in the second, and that gain is counted. One that runs out of steps may have up to 50 meV left. The size correction (after Kumagai and Oba) uses a static permittivity of 13 to 22 by axis. Of three sites it is on the one that is lowest at a charge of −1, by 0.10 and 0.54 eV in PBEsol. Its other charges were started only there, and on another site its levels may differ. Of the five sites that O has, only three were calculated.", "Aligned by the mean electrostatic potential, HSE06's valence-band top lies 0.73 eV below r²SCAN's, and its conduction-band bottom 0.41 eV above r²SCAN's, whose gap is 5.15 eV with the supercell's settings. Unless it is said below, a deep level stays put while those edges move, so its depth changes by that edge's shift.", "The formation energies and levels are from single points in our DFT code with r²SCAN, at the same k-point, on the structures that VASP relaxed: the perfect cell's and the defect's at charges of +1, 0 and −1. The elements' energies are our DFT code's too, as the chemical potentials are. The structures, the spins, the orbitals that decide which states count and the relaxation that follows a capture are VASP's. So are r²SCAN's own gap and band edges above.", "At a charge of −1, it has 1 Si at 1.68 Å and 2 La at 2.35 to 2.43 Å, where O had 1 Si at 1.64 Å and 2 La at 2.45 to 2.52 Å. At a charge of 0, with one unpaired electron and 74% of the atoms' spin on one N, it has 1 Si at 1.72 Å and 2 La at 2.48 to 2.57 Å, where O had 1 Si at 1.64 Å and 2 La at 2.45 to 2.52 Å. At a charge of +1, with two unpaired electrons and 72% of the atoms' spin on one N, it has 1 Si at 1.77 Å and 1 La at 2.63 Å, where O had 1 Si at 1.64 Å and 1 La at 2.45 Å, and lies 0.3 Å off the site.", "At a charge of 0 the defect can capture an electron from the conduction-band bottom, which frees 4.08 eV. The atoms then move, by 3.8 amu^½ Å in mass-weighted distance, and give 1.18 eV to phonons, so the emission peaks at 2.90 eV. Of that relaxation, 0.40 eV is the correction for the cell's size, mostly for the ions' polarisation beyond it. The motion and its forces are only those within the cell. By the forces that set off that motion, the phonons' mean energy is 61 meV, and so the Huang–Rhys factor is 19. That makes the band 0.63 eV wide at half its height in the cold, and 0.69 eV at 300 K. The two states' parabolas cross 1.8 eV up, which is the classical barrier to capture without light. Any error in HSE06's gap passes into these energies. Stiff modes rule the phonons' mean energy, so the Huang–Rhys factor is a lower bound. In our tests in GaN, this method's emission peaks were 0.15 to 0.9 eV too low.", "Much of the conduction-band bottom lies on La, whose 4f levels r²SCAN misplaces, so the defect's levels are less sure than usual.", "N₂ and O₂ are taken as no richer than at 1000 K and 1 bar, and all else is at 0 K. With the Fermi level less than 1.73 eV below the conduction-band bottom its energy is below zero, so it would form until it had pushed the Fermi level back.", "With two or more holes, this defect may have a lower structure than the search found, since the atoms around it can then bond or move in more ways than were tried. So the values that this is likeliest to change aren't given, and the others are for the structures that were found.", "The remaining notes are on the crystal's structure and ground state.", "The crystal lies 23 meV per atom above another structure of this formula, one from the Materials Project in space group P2_1/c."]}, "run_times": {"this_property": ["Our DFT code, r²SCAN single point, 5 runs: from 18 s (32 atoms, 24 k-points) to 2.8 min (96 atoms, 1 k-point, spin-polarised, charged cell) on 4 vCPUs, summing to 8.7 min.", "Our DFT code, HSE06 single point with band energies (32 atoms, 12 k-points, bands at 1 k-point): 3.1 min on 16 vCPUs (AMD EPYC).", "Our DFT code, r²SCAN single point with band energies (32 atoms, 45 k-points, bands at 4 k-points): 12 s on 16 vCPUs (AMD EPYC).", "Our DFT code, r²SCAN DFPT Γ-point phonons, permittivity and Born charges with their ground state (32 atoms, 24 k-points, further k-points of its own for the field's response): 1.7 min on 16 vCPUs (AMD EPYC).", "pydefect, finite-size charge corrections, 14 runs: 2 to 3 s each on 4 vCPUs, summing to 31 s.", "Its runs, timed or not, include those on the perfect crystal, and any on an element, but not those behind its hull of competing phases."]}}